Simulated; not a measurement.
{"formula": "Zn2SnO4", "space_group": "Cmmm", "property": "elastic stiffness", "method": {"name": "r²SCAN, from the stresses under strains of about 1% with the atoms relaxed, at 0 K", "program": "dft", "known_error": "In our tests of r²SCAN on semiconductors and insulators without moments, the bulk modulus was typically 6% from the measured one (167 crystals), and the shear modulus 4%, mostly too high (57)."}, "notes": ["The constants are the independent ones, in Voigt's notation, with x along a and y in the plane of a and b.", "The first three moduli are a polycrystal's, as Hill's means of Reuss's and Voigt's bounds, and they give the sound speeds and the Debye temperature. The hydrostatic bulk modulus is a single crystal's, in the limit of zero pressure. The minimum conductivity is Cahill's estimate of what vibrations alone would carry in the same solid fully disordered, at high temperature, and isn't the crystal's.", "An elastically stable crystal can still have unstable vibrations.", "The values leave out spin–orbit coupling.", "The remaining notes are on the crystal's structure and ground state.", "The gap of an oxide of Zn, Cd, In or tetravalent Sn in r²SCAN is often half the real one."], "caution": "The crystal's structure or ground state is in some doubt; see the notes after the results.", "structure": {"cell": {"a": 5.701, "b": 8.912, "c": 3.222}, "sites": [["Zn", "4i", 0, 0.163, 0], ["Sn", "2c", 0.5, 0, 0.5], ["O", "4g", 0.2533, 0, 0], ["O", "4j", 0, 0.2759, 0.5]], "relaxed_in": "r²SCAN", "starting_structure": "a guess, made by putting other elements into another crystal's structure, and relaxing or resizing it with learned potentials"}, "values": {"bulk_modulus_GPa": 169, "shear_modulus_GPa": 57.2, "young_modulus_GPa": 154, "poisson_ratio": 0.35, "elastically_stable": true, "elastic_constants_GPa": {"C11": 234, "C12": 108, "C13": 67.9, "C22": 298, "C23": 178, "C33": 336, "C44": 79.1, "C55": 22.7, "C66": 53.1}, "density_g_per_cm3": 6.36, "hydrostatic_bulk_modulus_GPa": 164, "bulk_modulus_bounds_GPa": [164, 175], "shear_modulus_bounds_GPa": [49.2, 65.2], "universal_anisotropy_index": 1.7, "bulk_over_shear_modulus": 2.96, "young_moduli_along_x_y_z_GPa": [195, 180, 229], "linear_compressibilities_along_x_y_z_per_TPa": [3.25, 1.16, 1.71], "longitudinal_sound_speed_km_per_s": 6.21, "transverse_sound_speed_km_per_s": 3.0, "mean_sound_speed_km_per_s": 3.37, "debye_temperature_K": 442, "minimum_lattice_thermal_conductivity_W_per_m_K": 1.3}, "measured": ["Measured on Zn2SnO4 (inverse cubic spinel, Fd-3m): bulk modulus 150 GPa (300 K, high-pressure synchrotron powder XRD).", "Measured on Zn2SnO4 (spinel, Fd-3m): density 6.393 g/cm³ (X-ray density)."], "ground_state": {"method": "r²SCAN", "program": "dft", "energy_above_hull_meV_per_atom": 51, "magnetic_order": "none"}, "notes_on_the_results": {"notes": ["The remaining notes are on the crystal's structure and ground state.", "Another structure of this formula, one from the Materials Project in space group Imma, lies 32 meV per atom below the crystal."]}, "run_times": {"this_property": ["r²SCAN relaxation in a fixed cell for the elastic constants, 7 runs (7 atoms, 224 k-points): from 7 s (1 step) to 22 s (5 steps) on 4 vCPUs, summing to 98 s."]}}